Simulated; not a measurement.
{"formula": "Ba5Y2Al2ZrO13", "space_group": "P6_3/mmc", "property": "band gap under pressure", "method": {"name": "r²SCAN, from cells of slightly less and more volume with the shape and atoms relaxed, at 0 K", "program": "dft", "known_error": "In our tests of r²SCAN on nine mostly stiff crystals without moments, the gap's dE/d ln V was on average 1.0 eV from the measured one and its dE/dP 7 meV per GPa, though a soft crystal's error per GPa can be many times that."}, "notes": ["The remaining notes are on the crystal's structure and ground state.", "The gap in r²SCAN is typically 20 to 30% too narrow, by our tests."], "caution": "Some of these results are doubtful; see the notes after them.", "values": {"gap_slope_with_pressure_meV_per_GPa": 8.3, "gap_slope_with_log_volume_eV": -0.91, "least_direct_gap_slope_with_log_volume_eV": -0.91, "hydrostatic_bulk_modulus_GPa": 110}, "structure": {"cell": {"a": 5.976, "c": 25.048}, "sites": [["Ba", "2c", "1/3", "2/3", 0.25], ["Ba", "4e", 0, 0, 0.137], ["Ba", "4f", "1/3", "2/3", 0.5412], ["Y", "4f", "1/3", "2/3", 0.104], ["Al", "4f", "1/3", "2/3", 0.6812], ["Zr", "2a", 0, 0, 0], ["O", "2d", "1/3", "2/3", 0.75], ["O", "12k", 0.1621, 0.3242, 0.05], ["O", "12k", 0.4943, 0.9886, 0.6585]], "relaxed_in": "r²SCAN", "starting_structure": "a calculated one from the Materials Project"}, "ground_state": {"method": "r²SCAN", "program": "dft", "energy_above_hull_meV_per_atom": 15, "band_gap_eV": 2.98, "magnetic_order": "none"}, "notes_on_the_results": {"notes": ["With 2% less and more volume (steps of 0.02 in ln V), and the shape and atoms relaxed, the pressure changes by +2.30 and −2.11 GPa, which is a bulk modulus of 110 GPa. Each 1% of volume changes a by 0.35% and c by 0.30%.", "The r²SCAN gap changes by +19 meV when squeezed and by −17 meV when stretched, so dE/d ln V is −0.91 eV and dE/dP is 8.3 meV per GPa.", "The gap stays direct, so the least direct gap has nearly the same slope.", "A small strain leads to a lower energy, so the structure may be unstable, and these results are for it with its symmetry kept.", "A slope of under 1 eV in the volume is within the method's error, so even its sign is unsure."]}, "run_times": {"this_property": ["r²SCAN relaxation in a fixed cell, 5 runs (46 atoms, 98 k-points): from 21 s (1 step) to 93 s (5 steps) on 16 vCPUs, summing to 4.0 min.", "r²SCAN single point with band energies, 3 runs (46 atoms, 16 k-points, bands at 20 k-points): 20 to 28 s each on 16 vCPUs (Intel Xeon), summing to 69 s.", "Together these used 82 vCPU-minutes."]}}